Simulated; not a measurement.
{"formula": "Ca3Be2(HPO4)2(PO4)2·4H2O", "space_group": "P-1", "property": "band gap under pressure", "method": {"name": "r²SCAN, from cells of slightly less and more volume with the shape and atoms relaxed, at 0 K", "program": "dft", "known_error": "In our tests of r²SCAN on nine mostly stiff crystals without moments, the gap's dE/d ln V was on average 1.0 eV from the measured one and its dE/dP 7 meV per GPa, though a soft crystal's error per GPa can be many times that."}, "notes": ["The remaining notes are on the crystal's structure and ground state.", "The gap in r²SCAN is typically 20 to 30% too narrow, by our tests."], "structure": {"cell": {"a": 7.04, "b": 7.312, "c": 7.671, "alpha": 101.74, "beta": 94.8, "gamma": 96.66}, "sites": [["Ca", "1a", 0, 0, 0], ["Ca", "2i", 0.0237, 0.2901, 0.6087], ["Be", "2i", 0.4843, 0.7344, 0.4192], ["H", "2i", 0.1705, 0.6505, 0.0308], ["H", "2i", 0.2815, 0.8171, 0.1697], ["H", "2i", 0.2723, 0.3595, 0.9534], ["H", "2i", 0.3718, 0.4814, 0.8324], ["H", "2i", 0.5028, 0.8453, 0.8818], ["P", "2i", 0.2691, 0.3565, 0.3016], ["P", "2i", 0.3164, 0.956, 0.6989], ["O", "2i", 0.0715, 0.4148, 0.332], ["O", "2i", 0.1158, 0.0123, 0.7137], ["O", "2i", 0.1497, 0.7578, 0.1244], ["O", "2i", 0.248, 0.4466, 0.8747], ["O", "2i", 0.2676, 0.2164, 0.1215], ["O", "2i", 0.3063, 0.8056, 0.5247], ["O", "2i", 0.3185, 0.2563, 0.4569], ["O", "2i", 0.365, 0.8634, 0.8627], ["O", "2i", 0.4228, 0.5241, 0.302], ["O", "2i", 0.4739, 0.122, 0.7143]], "relaxed_in": "r²SCAN", "starting_structure": "a measured one from the Crystallography Open Database"}, "values": {"gap_slope_with_pressure_meV_per_GPa": 113, "gap_slope_with_log_volume_eV": -6.4, "least_direct_gap_slope_with_log_volume_eV": -5.74, "hydrostatic_bulk_modulus_GPa": 56.5}, "ground_state": {"method": "r²SCAN", "program": "dft", "energy_above_hull_meV_per_atom": 0, "band_gap_eV": 6.14, "magnetic_order": "none"}, "notes_on_the_results": {"notes": ["With 2% less and more volume (steps of 0.02 in ln V), and the shape and atoms relaxed, the pressure changes by +1.19 and −1.07 GPa, which is a bulk modulus of 56.5 GPa. Each 1% of volume changes a by 0.20%, b by 0.36% and c by 0.43%, and the angles too.", "The r²SCAN gap changes by +128 meV when squeezed and by −128 meV when stretched, so dE/d ln V is −6.40 eV and dE/dP is 113.3 meV per GPa.", "The least direct gap changes by +115 meV when squeezed and by −115 meV when stretched, so its dE/d ln V is −5.74 eV and its dE/dP is 101.7 meV per GPa."]}, "run_times": {"this_property": ["r²SCAN relaxation in a fixed cell, 9 runs (39 atoms, 120 k-points): from 25 s (1 step) to 73 s (7 steps) on 16 vCPUs (AMD EPYC), summing to 7.6 min.", "r²SCAN single point with band energies, 3 runs (39 atoms, 36 k-points, bands at 50 k-points): 15 to 17 s each on 16 vCPUs (AMD EPYC), summing to 49 s.", "Together these used 2.3 vCPU-hours."]}}